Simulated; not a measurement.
{"formula": "Li2Tl", "space_group": "Cmcm", "property": "electric field gradients and quadrupole couplings", "method": {"name": "r²SCAN", "program": "dft", "known_error": "In our tests on 74 crystals, 83 quadrupole couplings of various elements lay typically 10% from the measured ones, and within 25% four times in five, though small ones can be far off."}, "notes": ["The gradients are for atoms at rest. Vzz is the tensor's principal value of largest size. A coupling is the size of eQVzz/h, for the isotope's tabulated quadrupole moment Q (Stone, IAEA, INDC(NDS)-0833, 2021). A site's number counts its element's sites in the structure's order.", "Spin–orbit coupling is left out, which can move the gradients at and beside Tl. In our tests it moved some heavy elements' by next to nothing, and Bi's in Bi₂Se₃ by over half.", "We haven't compared a gradient at Tl with measurement, so the known error doesn't cover it."], "caution": "Some of these results are doubtful; see the notes after them.", "values": {"sites": {"Li1": {"Vzz_1e21_V_per_m2": 0.02}, "Li2": {"Vzz_1e21_V_per_m2": -0.01}, "Tl": {"Vzz_1e21_V_per_m2": -2.26, "asymmetry": 0.73}}}, "structure": {"cell": {"a": 4.724, "b": 10.07, "c": 4.78}, "sites": [["Li", "4c", 0, 0.0835, 0.25], ["Li", "4c", 0, 0.7424, 0.25], ["Tl", "4c", 0, 0.405, 0.25]], "relaxed_in": "r²SCAN", "starting_structure": "a calculated one from the Materials Project"}, "ground_state": {"method": "r²SCAN", "program": "dft", "energy_above_hull_meV_per_atom": 0, "magnetic_order": "none"}, "notes_on_the_results": {"notes": ["At Tl, a coarser mesh of k-points may change the gradient by up to a quarter, or by 0.04 × 10²¹ V/m² where it is small.", "At Li1 the asymmetry comes out as 0.10, with Vzz along c, and 7Li's coupling and highest NQR line as 0.015 and 0.007 MHz. Only Vzz is given as a value, and it shows only that the gradient is near zero, since in a metal so small a one may be mostly the k-mesh's noise.", "At Li2 the asymmetry comes out as 0.64, with Vzz along c, and 7Li's coupling and highest NQR line as 0.0079 and 0.0042 MHz. Only Vzz is given as a value, and it shows only that the gradient is near zero, since in a metal so small a one may be mostly the k-mesh's noise.", "The remaining notes are on the crystal's structure and ground state.", "Learned potentials relaxed some other structures of this formula and put them higher, and DFT didn't calculate them, so one may still be lower."]}, "run_times": {"this_property": ["r²SCAN single point with electric field gradients (6 atoms, 3,456 k-points): 7 s on 16 vCPUs (AMD EPYC).", "r²SCAN single point with electric field gradients (6 atoms, 1,600 k-points): 12 s on 4 vCPUs (AMD EPYC).", "Together these used 2.7 vCPU-minutes."]}}